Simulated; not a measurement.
{"formula": "AgCuCdSiS4", "space_group": "I-4", "property": "point defect", "of": {"defect": "Ho on Cd's site"}, "method": {"name": "r²SCAN supercell at one k-point, searched from several starting structures in PBEsol, corrected for its size, and set against HSE06's band edges, with the 4f electrons of Ho held in the core, as many as Ho³⁺ has", "program": "VASP 6.6.1, with our DFT code for the band edges and the permittivity, and pydefect 0.10.1 for the correction", "known_error": "This sort of defect wasn't checked systematically, but donors' levels deeper than 0.1 eV were 0.4 eV from measured ones on average, and anion vacancies' 0.6 eV; any level at which the 4f shell of Ho gains or loses an electron is missing, and so is any charge that needs one; formation energies were 0.5 eV off for Schottky and Frenkel pairs, nearly all in halides, and a like calculation of neutral oxygen vacancies was 0.8 eV off."}, "notes": ["Charges from +1 to −1 were calculated, in a supercell of 48 atoms whose images lie 10.3 Å apart. There, at one mean-value k-point, away from Γ, VASP relaxed ten defect structures with PBEsol, and then, with r²SCAN, the best at each charge that the defect held. A relaxation stops, often at its first step in the second functional, once it is predicted to gain under 4 meV more in the first or 8 meV in the second, and that gain is counted. One that runs out of steps may have up to 50 meV left. The size correction (after Kumagai and Oba) uses a static permittivity of 8.5 to 9.9 by axis.", "Only the nearest neighbours are listed, so longer bonds may be left out.", "The remaining notes are on the crystal's structure and ground state.", "r²SCAN puts Cu's and Ag's filled d levels too high, so such a compound's gap is typically 0.6 to 1.1 eV too narrow, and can close."], "structure": {"cell": {"a": 5.555, "c": 10.663}, "sites": [["Ag", "2a", 0, 0, 0], ["Cu", "2b", 0, 0, 0.5], ["Cd", "2c", 0, 0.5, 0.25], ["Si", "2d", 0, 0.5, 0.75], ["S", "8g", 0.1992, 0.2644, 0.6291]], "relaxed_in": "r²SCAN", "starting_structure": "a calculated one from the Open Quantum Materials Database"}, "values": {"host_band_gap_eV": 2.12, "stable_charges": [1, 0], "transition_levels": [{"charges": "+1/0", "above_valence_band_eV": 2.08, "below_conduction_band_eV": 0.03, "kind": "shallow donor"}], "formation_energy_with_fermi_level_at_valence_band_top_eV": {"+1": 0.11, "0": 2.19, "-1": 4.95}, "formation_energy_with_fermi_level_in_mid_gap_eV": 1.17, "growth_for_these_energies": {"favours_the_defect": "most", "chemical_potentials_from_elements_at_0_K_eV": {"Ho": -5.2, "Cd": -1.1}, "in_equilibrium_with": ["the phases into which the crystal would decompose, in its place", "elemental Ag", "solid Ag₂CdSiS₄ (structure by analogy)", "solid Cu₂CdSiS₄ from the Materials Project", "solid SiS₂ from the Materials Project", "solid Cu₅Si₂S₇ (structure by analogy)", "solid Ho₃CuSiS₇ from the Materials Project"]}}, "ground_state": {"method": "r²SCAN", "program": "our DFT code", "energy_above_hull_meV_per_atom": 11, "magnetic_order": "none"}, "notes_on_the_results": {"notes": ["Aligned by the mean electrostatic potential, HSE06's valence-band top lies 0.68 eV below r²SCAN's, and its conduction-band bottom 0.17 eV above r²SCAN's, whose gap is 1.27 eV with the supercell's settings. Unless it is said below, a deep level stays put while those edges move, so its depth changes by that edge's shift.", "The level (+1/0) is shallow: no deeper state of its electron was found by a search that began in PBEsol, and a hydrogen-like model with a calculated band mass of 0.22 free-electron masses binds it by roughly 0.034 eV. No negative state was found to be stable in the gap (though the crossing (+1/−1) lies only 0.30 eV inside the conduction band).", "At a charge of +1, it has 4 S at 2.63 Å, where Cd had 4 S at 2.57 Å.", "At a charge of −1 it or the atoms near it can rearrange, but the best such structure that was found misses being stable by 0.64 eV where it comes nearest: it has 4 S at 2.49 to 2.90 Å and 1 Si at 2.89 Å, where Cd had 4 S at 2.57 Å, and lies 0.8 Å off the site, and one S atom has moved 1.0 Å off its site.", "These energies put the crystal 11 meV per atom above its competing phases of other formulas, which is within the functional's error, so it is taken as level with them, which narrows the chemical potentials' range or fixes them.", "The 4f electrons of Ho are held in the core, so any band edge, level or trapping that they would bring is left out. At a charge of −1 the extra electrons spread widely from each of the search's usual starting structures that settled in PBEsol, whose conduction band lies too low. So three distorted starting structures were relaxed again at a k-point where that band lies 0.45 eV higher. The lowest structure that kept those electrons localised was relaxed in r²SCAN at the usual k-point, and kept them there too."]}, "run_times": {"this_property": ["Our DFT code, r²SCAN single point (8 atoms, 4×4×4 k-mesh): 8 s on 4 vCPUs (AMD EPYC).", "Our DFT code, HSE06 single point with band energies (8 atoms, 5×5×5 k-mesh, bands at 1 k-point): 57 s on 16 vCPUs (AMD EPYC).", "Our DFT code, r²SCAN single point with band energies (8 atoms, 128 k-points, bands at 4 k-points): 10 s on 4 vCPUs (AMD EPYC).", "Our DFT code, r²SCAN DFPT Γ-point phonons, permittivity and Born charges with their ground state (8 atoms, 128 k-points, further k-points of its own for the field's response): 43 s on 16 vCPUs (AMD EPYC).", "pydefect, finite-size charge corrections, 12 runs: 2 to 3 s each on 4 vCPUs (AMD EPYC), summing to 31 s.", "Its runs, timed or not, include those on the perfect crystal, and any on an element, but not those behind its hull of competing phases."]}}